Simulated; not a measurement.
{"material": "amorphous SiO₂/largely crystalline HfO₂ with an oxide layer of 50% Ta and 50% W, at 3.6×10¹⁴ cations/cm²", "family": "thinner and thicker dipole layers between amorphous silica and largely crystalline hafnia", "design": {"dopant": "W", "codopant": "Ta", "share": 50, "cations": 4}, "added_cations_1e14_per_cm2": {"Ta": 1.81, "W": 1.81}, "method": "Learned potentials made this structure. NEP89 quenched the two films, and PET-MAD relaxed them, and then, with every mass set to 25 u, melted the middle of the stack at 5000 K, held it at 3200 K for 4.5 ps, cooled it to 1400 K in 9 ps and then to 100 K, and relaxed it. r²SCAN at 500 eV (PAW, Γ point, dipole correction) then relaxed it for up to 12 steps, towards 0.12 eV/Å. Atoms tagged 0 stayed where the potentials put them, and those tagged 2 moved as one body. The undoped stacks' and crystalline oxides' values were calculated beforehand in the DFT code, with the same PAW files. A threshold shift is the vacuum step of a blank, which is the same stack with a layer of HfO₂, less this stack's. The blank's layer has as many cations as this one. What HSE06 adds to the blank is taken from a blank with eight. No cell was tested for whether bonds still join the silica to the hafnia.", "check_against_measurements": "At this dose the method failed its check. With La, Al and Y, mean shifts from the blank were 0.165 V off, where predicting no shift gives 0.166, though the three came out in the measured order. From the stack with no layer, which wasn't the check's zero, they were 0.05 V off. The measured values were interpolated or scaled from other doses, and the other elements and quantities are unchecked at this one. Measured with Ta alone, in other stacks: about +0.1 V from a cap of unknown dose (Sato et al., VLSI Symposium 2008). No measured shift was compared for W.", "limits": "There is no silicon channel, gate metal or fixed charge, and the layer was put at the interface by hand. The potentials have no explicit long-range electrostatics. PET-MAD's energies favour large dipoles more than r²SCAN's do, so it probably exaggerates differences between layers. The slab's free faces can set its gap. The melt's height is fixed by an assumed volume for each oxide, which the added thickness mostly repeats.", "note": "This is one small glass. Its step scatters from glass to glass by 0.6 to 1.2 V, depending on the layer, so only the mean of many is a prediction. A state's shares are as the DFT code divides it among the atoms, and another division would give other shares.", "zero_of_the_shifts": "The blank only adds HfO₂ to HfO₂, which should shift nothing, yet its vacuum step lies 0.21 ± 0.05 V from that of the stack with no layer, for an unknown cause. So the zero of these shifts is unsure by about that much, and those from the blank were mostly more negative than the measured ones. This layer's mean shift is negative from the blank and positive from the stack with no layer, so the calculation doesn't show which way it moves a threshold.", "threshold_shift_of_all_cells_V": {"mean": -0.165, "standard_error": 0.078, "cells": 126, "mean_from_the_stack_with_no_layer": 0.047}, "r2SCAN": {"vacuum_step_hafnia_less_silica_eV": -0.671, "slab_gap_eV": 3.361, "highest_filled_state_shares": {"Si": 0.0, "O": 0.95, "Hf": 0.05, "Ta": 0.0, "W": 0.0}, "lowest_empty_state_shares": {"Si": 0.0, "O": 0.38, "Hf": 0.08, "Ta": 0.01, "W": 0.53}, "threshold_shift_V": -1.153, "largest_force_left_eV_per_angstrom": 0.744, "dopants": {"Ta": {"effective_coordination_number": 4.11, "oxygen_bond_angstrom": 1.883, "share_of_its_oxygens_on_Si": 0.44, "share_of_its_oxygens_on_Hf": 0.56}, "W": {"effective_coordination_number": 4.74, "oxygen_bond_angstrom": 1.859, "share_of_its_oxygens_on_Si": 0.2, "share_of_its_oxygens_on_Hf": 0.7}}, "Si_O_Si_bridges": 45, "oxygens_on_one_Si": 6, "O_O_bonds": 0}, "structure_from_the_learned_potentials": {"cell_angstrom": [10.5, 10.5, 29.0], "elements": "Si O Si O O O O O O Si O O Si O O O Si O O O Si O O O Si O O O O O Si O Si Si Si Si Si Si O O O O O Si Si O O O Si O O Si O Si Si O O Si O Si O O O O Si O O O O O Si O O Hf O O O O O O O O Hf Hf O Hf O O Hf O O O O O O O O O Hf Hf Hf Hf Hf Hf Hf O Hf O O O O O Hf Hf Hf Hf O O O Hf O O O Hf O O O Hf O O O O O Hf Hf O O O O Hf O Hf O O O Ta O O Ta O O O O O W O O W O", "tags": "001010011000010001111111000001010000111000110110110101100110010001101110211221221112112121212112221212111221111211212211222211222212122112121221111111111111111", "positions_angstrom": [[4.132, 8.754, 6.18], [2.688, 8.373, 5.478], [9.267, 9.142, 12.167], [7.721, 10.191, 6.541], [7.836, 8.391, 12.274], [3.812, 10.216, 6.788], [1.936, 1.716, 6.298], [4.242, 2.77, 10.469], [5.472, 7.422, 11.218], [5.612, 3.394, 6.892], [0.353, 2.418, 8.388], [10.269, 0.332, 6.894], [8.254, 7.881, 8.715], [9.282, 2.63, 10.582], [8.756, 3.938, 8.15], [3.432, 5.638, 8.598], [9.342, 2.672, 8.982], [1.957, 1.57, 11.052], [2.718, 7.201, 12.332], [6.813, 1.786, 10.492], [3.996, 7.979, 11.543], [6.244, 4.294, 10.874], [8.056, 2.15, 12.802], [1.406, 6.343, 10.272], [0.407, 1.832, 6.85], [3.043, 1.366, 8.568], [9.001, 9.326, 8.698], [4.945, 4.82, 6.468], [0.233, 7.231, 5.799], [0.005, 8.181, 11.546], [9.237, 6.753, 6.238], [3.347, 8.035, 10.049], [8.638, 3.799, 6.523], [2.546, 6.866, 9.223], [3.883, 5.871, 7.043], [1.753, 7.31, 6.325], [1.111, 6.994, 11.743], [6.679, 2.034, 13.653], [4.242, 0.291, 10.758], [9.83, 2.774, 6.022], [2.514, 5.866, 6.148], [5.71, 3.415, 8.496], [0.91, 0.819, 13.452], [1.997, 1.677, 12.698], [7.04, 8.724, 6.322], [5.972, 3.508, 13.451], [9.783, 9.218, 13.68], [8.46, 1.379, 8.504], [5.794, 2.998, 10.045], [8.938, 0.069, 11.412], [4.424, 7.41, 7.068], [7.048, 7.206, 11.529], [5.634, 8.903, 5.518], [5.895, 4.723, 12.388], [8.255, 1.577, 11.315], [9.16, 6.843, 7.861], [8.917, 5.226, 5.81], [3.308, 1.484, 10.147], [7.862, 7.154, 10.108], [3.354, 1.25, 6.999], [6.888, 8.104, 7.844], [0.855, 5.847, 12.874], [7.098, 3.296, 6.226], [4.581, 2.198, 6.488], [8.854, 0.055, 7.654], [3.461, 1.156, 13.166], [5.93, 0.762, 12.926], [1.863, 7.658, 7.945], [6.972, 5.934, 12.554], [4.308, 5.156, 12.508], [4.519, 0.233, 12.378], [8.114, 7.74, 5.575], [9.092, 1.703, 23.468], [6.132, 0.847, 16.912], [5.465, 6.216, 16.085], [6.283, 1.701, 23.518], [9.093, 5.206, 23.465], [8.13, 8.673, 19.89], [1.353, 3.452, 21.706], [3.848, 8.702, 23.469], [4.816, 5.079, 18.637], [0.188, 7.763, 18.765], [1.332, 4.992, 18.206], [10.387, 10.45, 23.094], [3.043, 4.968, 15.076], [4.1, 3.189, 19.404], [3.843, 1.708, 23.464], [7.841, 5.193, 19.885], [7.72, 1.703, 21.995], [2.554, 1.844, 19.767], [3.884, 6.951, 21.509], [9.446, 4.017, 15.087], [9.099, 8.704, 23.468], [6.362, 9.305, 16.154], [10.377, 0.669, 18.997], [3.84, 5.206, 23.469], [6.282, 5.201, 23.519], [3.878, 3.459, 21.509], [4.452, 4.548, 16.731], [5.137, 6.952, 23.095], [3.802, 6.862, 19.328], [2.472, 5.204, 21.993], [8.944, 3.627, 19.342], [1.193, 8.32, 17.145], [9.074, 6.936, 19.435], [6.603, 3.453, 21.705], [10.39, 6.952, 23.09], [5.325, 2.888, 17.203], [9.985, 9.315, 16.45], [4.264, 0.489, 17.613], [8.005, 1.897, 19.947], [9.129, 3.451, 21.511], [9.357, 2.261, 16.237], [1.47, 1.272, 18.122], [7.72, 5.203, 21.994], [4.64, 10.348, 19.416], [9.132, 10.451, 21.511], [1.034, 5.203, 23.516], [10.324, 5.161, 19.49], [8.523, 0.105, 19.258], [1.033, 1.701, 23.522], [6.289, 8.704, 23.52], [6.606, 10.452, 21.702], [5.133, 3.453, 23.092], [2.546, 6.667, 17.689], [8.234, 4.158, 17.342], [6.608, 6.954, 21.708], [5.14, 10.451, 23.093], [1.356, 10.453, 21.706], [3.883, 10.449, 21.512], [6.508, 10.294, 18.686], [9.133, 6.954, 21.508], [8.084, 6.884, 17.608], [2.476, 8.704, 21.995], [2.469, 1.703, 21.995], [0.714, 1.296, 16.163], [6.772, 1.811, 15.216], [1.359, 6.954, 21.7], [8.035, 6.449, 15.145], [10.383, 3.451, 23.095], [0.074, 3.156, 17.925], [7.725, 8.703, 21.996], [1.04, 8.701, 23.518], [3.272, 8.713, 19.855], [1.942, 9.899, 17.866], [2.601, 5.036, 13.329], [5.356, 7.816, 18.376], [8.152, 1.236, 17.458], [6.431, 7.6, 16.876], [1.636, 9.151, 15.212], [2.57, 5.182, 19.866], [2.764, 3.608, 17.67], [9.16, 0.887, 14.884], [5.204, 1.719, 19.897], [0.148, 10.225, 14.974], [2.025, 3.302, 13.031], [4.263, 9.158, 12.612], [8.974, 5.4, 16.155], [0.133, 6.011, 16.65]]}, "structure_after_r2SCAN": {"cell_angstrom": [10.5, 10.5, 29.0], "elements": "Si O Si O O O O O O Si O O Si O O O Si O O O Si O O O Si O O O O O Si O Si Si Si Si Si Si O O O O O Si Si O O O Si O O Si O Si Si O O Si O Si O O O O Si O O O O O Si O O Hf O O O O O O O O Hf Hf O Hf O O Hf O O O O O O O O O Hf Hf Hf Hf Hf Hf Hf O Hf O O O O O Hf Hf Hf Hf O O O Hf O O O Hf O O O Hf O O O O O Hf Hf O O O O Hf O Hf O O O Ta O O Ta O O O O O W O O W O", "tags": "001010011000010001111111000001010000111000110110110101100110010001101110211221221112112121212112221212111221111211212211222211222212122112121221111111111111111", "positions_angstrom": [[4.132, 8.754, 6.18], [2.688, 8.373, 5.478], [9.333, 9.412, 12.32], [7.721, 10.191, 6.541], [8.03, 8.455, 12.441], [3.812, 10.216, 6.788], [1.936, 1.716, 6.298], [4.244, 2.808, 10.482], [5.648, 7.69, 11.301], [5.612, 3.394, 6.892], [0.353, 2.418, 8.388], [10.269, 0.332, 6.894], [8.254, 7.881, 8.715], [9.27, 2.704, 10.583], [8.756, 3.938, 8.15], [3.432, 5.638, 8.598], [9.342, 2.672, 8.982], [1.891, 1.888, 11.042], [2.702, 7.337, 12.314], [6.816, 1.925, 10.486], [4.089, 8.013, 11.553], [6.153, 4.491, 10.775], [7.963, 2.126, 12.842], [1.341, 6.526, 10.28], [0.407, 1.832, 6.85], [3.043, 1.366, 8.568], [9.001, 9.326, 8.698], [4.945, 4.82, 6.468], [0.233, 7.231, 5.799], [0.107, 8.457, 11.769], [9.237, 6.753, 6.238], [3.497, 7.925, 10.035], [8.638, 3.799, 6.523], [2.546, 6.866, 9.223], [3.883, 5.871, 7.043], [1.753, 7.31, 6.325], [1.089, 7.166, 11.768], [6.488, 2.109, 13.539], [3.966, 0.301, 10.77], [9.83, 2.774, 6.022], [2.514, 5.866, 6.148], [5.71, 3.415, 8.496], [0.624, 1.642, 13.451], [1.966, 2.04, 12.683], [7.04, 8.724, 6.322], [5.895, 3.602, 13.244], [9.748, 9.92, 13.786], [8.46, 1.379, 8.504], [5.776, 3.104, 10.057], [8.893, 0.168, 11.348], [4.424, 7.41, 7.068], [7.198, 7.353, 11.618], [5.634, 8.903, 5.518], [5.914, 4.91, 12.318], [8.227, 1.672, 11.326], [9.16, 6.843, 7.861], [8.917, 5.226, 5.81], [3.221, 1.6, 10.145], [7.959, 7.268, 10.172], [3.354, 1.25, 6.999], [6.888, 8.104, 7.844], [0.846, 6.005, 12.875], [7.098, 3.296, 6.226], [4.581, 2.198, 6.488], [8.854, 0.055, 7.654], [3.2, 1.101, 13.196], [5.739, 0.904, 12.721], [1.863, 7.658, 7.945], [7.1, 6.008, 12.53], [4.428, 5.576, 12.546], [4.313, 0.279, 12.372], [8.114, 7.74, 5.575], [8.921, 2.897, 23.754], [5.719, 1.825, 16.978], [5.172, 7.127, 16.24], [6.112, 2.895, 23.805], [8.922, 6.4, 23.752], [7.954, 9.89, 20.111], [1.182, 4.646, 21.993], [3.677, 9.896, 23.756], [4.65, 5.98, 18.756], [-0.012, 8.844, 18.951], [1.15, 6.128, 18.468], [10.216, 11.644, 23.381], [2.963, 5.563, 15.115], [3.781, 4.446, 19.746], [3.672, 2.902, 23.75], [7.693, 6.378, 20.189], [7.549, 2.897, 22.282], [2.342, 2.892, 20.06], [3.713, 8.145, 21.796], [9.275, 4.84, 15.548], [8.927, 9.898, 23.755], [6.004, 10.121, 16.478], [9.91, 1.941, 18.581], [3.669, 6.4, 23.756], [6.111, 6.395, 23.806], [3.706, 4.653, 21.796], [4.267, 5.438, 16.821], [4.966, 8.146, 23.381], [3.711, 7.995, 19.542], [2.3, 6.398, 22.28], [8.82, 4.827, 19.676], [1.037, 9.414, 17.377], [8.863, 8.135, 19.692], [6.432, 4.647, 21.992], [10.218, 8.146, 23.377], [5.272, 3.843, 16.755], [9.8, 10.154, 16.468], [3.767, 1.833, 17.851], [7.85, 3.063, 20.179], [8.958, 4.645, 21.798], [9.342, 3.102, 16.751], [1.464, 2.377, 18.212], [7.548, 6.397, 22.281], [4.26, 11.704, 19.68], [8.961, 11.645, 21.797], [0.862, 6.397, 23.803], [10.19, 6.354, 19.789], [8.127, 1.303, 19.334], [0.861, 2.895, 23.809], [6.118, 9.898, 23.807], [6.435, 11.646, 21.989], [4.961, 4.647, 23.379], [2.38, 7.816, 17.956], [8.036, 5.18, 17.752], [6.437, 8.148, 21.995], [4.969, 11.645, 23.38], [1.185, 11.647, 21.993], [3.711, 11.643, 21.798], [6.063, 11.413, 18.91], [8.961, 8.148, 21.795], [8.003, 7.873, 17.83], [2.304, 9.898, 22.281], [2.298, 2.897, 22.282], [0.714, 2.308, 16.308], [6.291, 1.849, 15.068], [1.188, 8.148, 21.987], [7.73, 7.219, 15.458], [10.212, 4.645, 23.382], [-0.01, 4.351, 18.228], [7.553, 9.897, 22.282], [0.868, 9.895, 23.804], [3.253, 9.848, 20.042], [1.625, 10.95, 18.316], [2.669, 5.404, 13.346], [5.383, 8.539, 18.652], [7.657, 2.234, 17.507], [6.275, 8.412, 17.028], [1.604, 10.384, 15.524], [2.462, 6.31, 20.133], [2.574, 4.634, 17.919], [9.09, 1.869, 15.207], [5.013, 3.042, 20.092], [-0.029, 11.134, 15.049], [2.384, 3.606, 13.013], [4.207, 9.201, 12.644], [8.803, 6.305, 16.5], [-0.02, 6.998, 16.855]]}, "run_times": ["melt and quench of 2 cells with the learned potential PET-MAD, 64 runs (159 atoms): 2,509 to 5,052 s each on 4 vCPUs (AMD EPYC, Intel Xeon).", "r²SCAN relaxation, 128 runs (159 atoms): 104 to 680 s each on 16 vCPUs (AMD EPYC, Intel Xeon).", "HSE06 single point, 4 runs (159 atoms): 399 to 726 s each on 16 vCPUs (AMD EPYC)."]}